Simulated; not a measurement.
{"formula": "Mg8Pd2Pt", "space_group": "C2/m", "property": "relaxed structure and formation energy", "method": {"name": "r²SCAN", "program": "dft", "known_error": "On alloys and other crystals with few anions or none in our tests, it missed measured formation enthalpies by 0.05 eV per atom and volumes by 1.5% on average. Its competing phases and elements may have used any of our builds. Put on one zero, their energies agreed within 0.13 meV per atom in nine of ten, but about one magnetic run in fifty ended in another state."}, "notes": ["The values with spin–orbit coupling rest on a further run, with no atom moved. All the others leave it out.", "The hull is built from a list of measured and predicted phases of these elements, in the same method. Most of those were relaxed by a learned potential and then loosely by DFT, which in a few left the potential's cell as it was.", "In our tests the cohesive energies of 22 transition metals missed by 0.4 eV per atom on average, and a compound carries its elements' errors in proportion.", "The states at the Fermi level are averaged over about 0.1 eV.", "A label such as Mg1 counts that element's sites, in the structure's order.", "The formation energy is relative to hcp Mg, fcc Pd (ferromagnetic in r²SCAN, unlike the real metal; the moments lower that metal by about 10 meV per Pd atom) and fcc Pt."], "values": {"formation_energy_eV_per_atom": -0.489, "energy_above_hull_meV_per_atom": 34, "cohesive_energy_eV_per_atom": 3.0, "band_gap_eV": 0.0, "states_at_fermi_level_per_eV_per_atom": 0.32, "unenhanced_sommerfeld_coefficient_mJ_per_K2_per_mol_of_atoms": 0.75, "density_g_per_cm3": 4.92, "volume_Å3_per_atom": 18.5, "magnetic_order": "none", "formation_energy_with_spin_orbit_eV_per_atom": -0.481, "band_gap_with_spin_orbit_eV": 0.0, "states_at_fermi_level_with_spin_orbit_per_eV_per_atom": 0.32, "dimensions_of_bonding": 3, "is_polar": false, "nearest_neighbours_Å": {"Mg–Pt": 2.68, "Mg–Pd": 2.69}, "neighbours": {"Mg1": "1 Pt at 2.70 Å, 2 Pd at 2.74 Å and 6 Mg at 2.96 to 3.03 Å", "Mg2": "1 Pt at 2.68 Å, 3 Pd (1 at 2.70 and 2 at 2.87 Å) and 8 Mg at 2.94 to 3.27 Å", "Mg3": "3 Pd (1 at 2.69 and 2 at 2.92 Å) and 8 Mg at 2.94 to 3.17 Å", "Mg4": "1 Pd at 2.72 Å, 2 Pt at 2.79 Å and 8 Mg at 2.98 to 3.32 Å", "Pd": "9 Mg at 2.69 to 2.92 Å", "Pt": "8 Mg (2 at 2.68, 2 at 2.70 and 4 at 2.79 Å) [distorted cube]"}, "lowest_mixture_of_other_formulas": [{"formula": "Mg5Pd2", "space_group": "P6_3/mmc", "share_of_atoms": 0.636, "formation_energy_eV_per_atom": -0.468, "structure_is_from": "the Materials Project"}, {"formula": "Mg3Pt", "space_group": "P6_3cm", "share_of_atoms": 0.364, "formation_energy_eV_per_atom": -0.62, "structure_is_from": "the Materials Project"}], "energy_above_that_mixture_meV_per_atom": 34}, "structure": {"cell": {"a": 15.009, "b": 4.516, "c": 6.452, "beta": 111.45}, "sites": [["Mg", "4i", 0.1072, 0, 0.439], ["Mg", "4i", 0.1654, 0, 0.9312], ["Mg", "4i", 0.3164, 0, 0.7431], ["Mg", "4i", 0.476, 0, 0.2276], ["Pd", "4i", 0.3143, 0, 0.3236], ["Pt", "2a", 0, 0, 0]], "relaxed_in": "r²SCAN", "before_relaxation": {"source": "a calculated one from the Alexandria database", "space_group": "C2/m", "cell": {"a": 14.964, "b": 4.522, "c": 6.624, "beta": 112.76}, "sites": [["Mg", "4i", 0.1111, 0, 0.4372], ["Mg", "4i", 0.1659, 0, 0.9249], ["Mg", "4i", 0.3217, 0, 0.7553], ["Mg", "4i", 0.4758, 0, 0.235], ["Pd", "4i", 0.3123, 0, 0.3307], ["Pt", "2a", 0, 0, 0]]}}, "notes_on_the_results": {"notes": ["DFT reaches this structure both by itself and after a learned potential has taken the relaxation's first steps. No distortion of lower symmetry was looked for, except any that an order of spins or orbitals brings, so the crystal may be unstable against one.", "Another structure of this formula, one from Alexandria in space group Immm, lies 1 meV per atom below the crystal, which counts as a tie, and has nearly the same volume.", "No moments survive from a start with parallel spins."]}, "run_times": {"relaxation_and_ground_state": ["The learned potential PET-MAD, first guess at the structure, which DFT may not use (11 atoms): 17 s on 4 vCPUs (AMD EPYC).", "r²SCAN single point, 3 runs (11 atoms): from 14 s (160 k-points, light settings) to 19 s (48 k-points, spin-polarised) on 4 vCPUs (Intel Xeon), summing to 50 s.", "r²SCAN single point, 2 runs (11 atoms): 18 s (480 k-points) and 18 s (160 k-points, spin-polarised, light settings) on 16 vCPUs (Intel Xeon).", "r²SCAN relaxation, 2 runs (11 atoms, 6 steps): 10 s (200 k-points) and 10 s (72 k-points) on 16 vCPUs.", "r²SCAN single point with band energies (11 atoms, 243 k-points, bands at 296 k-points): 16 s on 16 vCPUs (Intel Xeon).", "r²SCAN single point with density of states (11 atoms, 135 k-points, 1,080-point k-mesh for the density of states): 10 s on 16 vCPUs (Intel Xeon).", "r²SCAN+SOC single point with density of states (11 atoms, 135 k-points, 1,080-point k-mesh for the density of states): 68 s on 16 vCPUs (Intel Xeon).", "Together these used 44 vCPU-minutes."]}}